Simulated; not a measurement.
{"formula": "Ca2Co3O8", "space_group": "P-1", "property": "phonon spectrum", "method": {"name": "harmonic phonons by finite displacements in r²SCAN+U", "program": "The DFT code for the forces and phonopy 4.13 for the interpolation, with our own scripts for the force constants and sums", "known_error": "In our tests of r²SCAN on magnetic insulators, mostly with a U, the highest optical frequency at Γ, without any longitudinal shift, was typically 1% from the measured one and at worst 35% (17 crystals), and the entropy, which lacks the spins' part, up to 22% too low (4)."}, "notes": ["The force constants are from frozen waves at 8 distinct wavevectors, on a superlattice that is at least 9 Å across.", "Its magnetic state has less symmetry than its space group, as has any distortion that comes with it, which can split modes, and where it makes two kinds of one named point, the softer is listed.", "The LO–TO splitting is from Born charges and ε∞ found by perturbation theory with PBEsol+U, on the crystal as relaxed in PBEsol+U, with a U of 3.32 eV on Co, so the longitudinal modes and the highest frequency are less sure than the rest.", "The optical frequencies at Γ are without the shift of the longitudinal modes.", "On a superlattice under 10 Å across the displacements may be off by 5% or more, since it has few of the long waves on which they rest.", "The sums over the modes are given whether or not the crystal survives to each temperature, and leave out anharmonicity, thermal expansion and the spins' part.", "The forces are those of its calculated ferrimagnetic order at 0 K.", "An instability between the calculated wavevectors could be missed, as could a weak one to a uniform strain.", "The Debye temperature is that of a Debye spectrum with the same mean frequency, and can lie far from the usual one, which rests on the sound waves.", "The dispersion's lines are in the reciprocal axes of the conventional cell, and run from Γ up to the wave that doubles the primitive cell. A point with * is interpolated, which is least sure for the lowest branches, and can make a real mode imaginary. At ζ = 0 the longitudinal modes have their shift for that direction. On a superlattice under 10 Å across, a low mode with * can be off by half or more, as one was in our test of HfVGe.", "Wavevectors q are in the reciprocal axes of the conventional cell.", "The remaining notes are on the crystal's structure and ground state.", "In our tests on oxides, the gap in r²SCAN with a U missed measured ones by 0.5 eV on average, and was about as often too wide as too narrow.", "r²SCAN+U can choose the wrong magnetic order, or give one to a crystal that really has none.", "With a U, an order of the d orbitals can distort a crystal far more than it really does."], "caution": "Some of these results are doubtful; see the notes after them.", "structure": {"cell": {"a": 4.899, "b": 5.729, "c": 6.114, "alpha": 116.89, "beta": 107.35, "gamma": 90.07}, "sites": [["Ca", "2i", 0.1725, 0.7216, 0.4505], ["Co", "1a", 0, 0, 0], ["Co", "2i", 0.4951, 0.2559, 0.0006], ["O", "2i", 0.1059, 0.6824, 0.8093], ["O", "2i", 0.1153, 0.1237, 0.8021], ["O", "2i", 0.4036, 0.0887, 0.1924], ["O", "2i", 0.4644, 0.5895, 0.2052]], "relaxed_in": "r²SCAN+U (U = 2.3 eV on Co)", "starting_structure": "a calculated one from the Materials Project"}, "values": {"has_imaginary_modes": false, "highest_frequency_cm-1": 727, "optical_frequencies_at_gamma_cm-1": [185, 199, 204, 220, 232, 235, 261, 289, 292, 299, 303, 348, 348, 358, 404, 410, 425, 439, 451, 467, 468, 481, 509, 527, 530, 548, 563, 577, 580, 596, 604, 620, 646, 649, 667, 688], "highest_longitudinal_frequency_at_gamma_cm-1": 722, "frequencies_at_zone_boundary_cm-1": {"q = (0, 0, 1/2)": [72, 89, 144, 166, 188, 203, 228, 229, 245, 264, 271, 289, 307, 317, 345, 349, 363, 406, 407, 422, 444, 457, 463, 472, 477, 510, 527, 529, 541, 563, 581, 589, 601, 604, 611, 652, 659, 703, 727], "q = (1/2, 1/2, 1/2)": [97, 143, 159, 182, 188, 196, 210, 217, 238, 249, 266, 266, 296, 317, 335, 337, 358, 372, 399, 411, 439, 455, 466, 489, 510, 523, 531, 551, 555, 580, 582, 587, 608, 621, 635, 656, 658, 663, 676], "q = (0, 1/2, 1/2)": [102, 110, 124, 166, 187, 200, 212, 227, 235, 269, 275, 276, 287, 300, 342, 364, 373, 381, 398, 422, 434, 448, 473, 488, 495, 514, 523, 547, 558, 573, 586, 592, 615, 629, 634, 643, 646, 675, 683], "q = (1/2, 1/2, 0)": [103, 145, 160, 181, 191, 201, 216, 222, 239, 246, 255, 276, 297, 318, 331, 336, 354, 372, 402, 409, 437, 461, 465, 481, 510, 528, 531, 545, 551, 579, 581, 596, 598, 629, 634, 645, 652, 670, 698], "q = (0, 1/2, 0)": [104, 114, 120, 164, 193, 206, 218, 231, 234, 267, 272, 279, 287, 302, 334, 365, 372, 380, 399, 424, 436, 449, 472, 490, 495, 515, 524, 547, 559, 568, 586, 597, 613, 617, 622, 653, 655, 687, 696], "q = (1/2, 0, 1/2)": [110, 125, 129, 167, 186, 188, 212, 224, 229, 254, 273, 276, 296, 309, 324, 343, 375, 391, 404, 418, 439, 450, 458, 467, 505, 507, 520, 537, 545, 581, 592, 594, 601, 617, 634, 656, 668, 687, 698], "q = (1/2, 0, 0)": [133, 142, 145, 162, 180, 194, 214, 227, 246, 250, 270, 274, 291, 317, 326, 342, 359, 387, 406, 421, 438, 454, 461, 471, 505, 507, 516, 542, 548, 588, 589, 598, 607, 620, 628, 658, 659, 670, 684]}, "dispersion_cm-1": {"(ζ, 0, 0)": {"ζ = 0": [0, 0, 0, 185, 199, 206, 220, 232, 235, 261, 289, 299, 299, 305, 348, 349, 360, 410, 419, 425, 439, 451, 467, 468, 484, 509, 529, 530, 563, 565, 580, 592, 601, 604, 641, 647, 662, 687, 688], "ζ = 1/4*": [66, 76, 124, 176, 195, 210, 219, 231, 245, 248, 261, 273, 310, 316, 333, 338, 377, 395, 409, 425, 440, 449, 467, 473, 495, 508, 521, 538, 552, 581, 587, 591, 604, 616, 629, 653, 660, 680, 687], "ζ = 1/2": [133, 142, 145, 162, 180, 194, 214, 227, 246, 250, 270, 274, 291, 317, 326, 342, 359, 387, 406, 421, 438, 454, 461, 471, 505, 507, 516, 542, 548, 588, 589, 598, 607, 620, 628, 658, 659, 670, 684]}, "(0, ζ, 0)": {"ζ = 0": [0, 0, 0, 188, 199, 204, 220, 232, 241, 261, 289, 299, 299, 310, 348, 348, 360, 404, 410, 425, 440, 451, 468, 474, 484, 509, 530, 547, 563, 565, 580, 585, 604, 616, 620, 646, 650, 688, 701], "ζ = 1/4*": [58, 65, 118, 159, 191, 209, 221, 227, 241, 267, 280, 292, 295, 305, 339, 360, 368, 387, 403, 430, 434, 447, 470, 482, 490, 510, 528, 545, 561, 568, 583, 594, 606, 616, 627, 645, 653, 688, 699], "ζ = 1/2": [104, 114, 120, 164, 193, 206, 218, 231, 234, 267, 272, 279, 287, 302, 334, 365, 372, 380, 399, 424, 436, 449, 472, 490, 495, 515, 524, 547, 559, 568, 586, 597, 613, 617, 622, 653, 655, 687, 696]}, "(0, 0, ζ)": {"ζ = 0": [0, 0, 0, 186, 199, 205, 220, 232, 248, 261, 289, 299, 303, 327, 348, 358, 378, 407, 410, 425, 441, 451, 467, 468, 481, 509, 527, 530, 548, 563, 578, 580, 596, 604, 622, 647, 652, 688, 720], "ζ = 1/4*": [33, 61, 110, 169, 197, 211, 213, 228, 249, 257, 286, 293, 308, 328, 345, 360, 362, 406, 409, 424, 443, 455, 464, 470, 479, 509, 527, 530, 544, 564, 581, 583, 598, 605, 615, 648, 657, 696, 724], "ζ = 1/2": [72, 89, 144, 166, 188, 203, 228, 229, 245, 264, 271, 289, 307, 317, 345, 349, 363, 406, 407, 422, 444, 457, 463, 472, 477, 510, 527, 529, 541, 563, 581, 589, 601, 604, 611, 652, 659, 703, 727]}}, "density_of_states": {"bin_width_cm-1": 40, "percent_of_modes": [0, 1, 3, 4, 6, 8, 7, 6, 6, 6, 6, 7, 6, 7, 9, 7, 7, 3, 0]}, "mean_frequency_cm-1": 410, "mean_frequency_by_element_cm-1": {"Ca": 234, "Co": 351, "O": 477}, "debye_temperature_of_the_mean_frequency_K": 787, "widest_gap_cm-1": 0, "zero_point_energy_meV_per_atom": 76.3, "vibrational_free_energy_meV_per_atom": {"50 K": 76, "100 K": 76, "200 K": 70, "298 K": 58, "600 K": -14, "1000 K": -162}, "vibrational_entropy_J_per_K_mol_atoms": {"50 K": 0.5, "100 K": 2.6, "200 K": 8.8, "298 K": 15.0, "600 K": 29.4, "1000 K": 41.5}, "isochoric_heat_capacity_J_per_K_mol_atoms": {"50 K": 1.3, "100 K": 5.3, "200 K": 13.1, "298 K": 17.9, "600 K": 22.8, "1000 K": 24.1}, "isochoric_specific_heat_at_298_K_J_per_g_K": 0.603, "mean_on_site_force_constant_N_per_m": {"Ca": 146, "Co": 522, "O": 237}, "rms_displacement_along_one_axis_at_298_K_Å": {"Ca": 0.075, "Co": 0.059, "O": 0.075}, "rms_displacement_along_one_axis_at_0_K_Å": {"Ca": 0.045, "Co": 0.034, "O": 0.052}, "rms_displacement_by_axis_at_298_K_Å": {"Ca": {"a": 0.077, "b": 0.078, "c": 0.075}, "Co": {"a": 0.055, "b": 0.059, "c": 0.062}, "O": {"a": 0.074, "b": 0.076, "c": 0.077}}}, "ground_state": {"method": "r²SCAN+U", "program": "dft", "energy_above_hull_meV_per_atom": 40, "magnetic_order": "ferrimagnetic", "kind_of_order_is_decided_in_this_method": false}, "notes_on_the_results": {"notes": ["The zone's boundary is listed only where a wave doubles the cell. The softest mode there has 60% of its kinetic energy on Co and 38% on O, and moves the atoms mostly along b.", "The spectrum has no gap wider than 6 cm⁻¹.", "Its d or f orbitals are ordered, and how its modes split depends on which of their states the search found.", "The remaining notes are on the crystal's structure and ground state.", "The crystal's relaxation began in space group C2/m with 13 atoms in the primitive cell, and didn't keep that symmetry.", "Learned potentials relaxed some other structures of this formula and put them higher, and DFT didn't calculate them, so one may still be lower.", "The magnetic order is undecided, since the lowest states are too close to rank with confidence."]}, "run_times": {"this_property": ["r²SCAN+U single point, 352 runs (spin-polarised): from 15 s (13 atoms, 192 k-points) to 70 s (26 atoms, 96 k-points) on 16 vCPUs (AMD EPYC), summing to 4.3 h.", "PBEsol+U single point, 4 runs (13 atoms, spin-polarised): from 11 s (36 k-points, light settings) to 21 s (64 k-points) on 4 vCPUs (AMD EPYC), summing to 64 s.", "PBEsol+U search for the lowest filling of the orbitals, 2 runs (13 atoms, 3×3×3 k-mesh, spin-polarised, light settings): 17 to 40 s each on 4 vCPUs (AMD EPYC).", "PBEsol+U relaxation, 2 runs (13 atoms, spin-polarised): 29 s (288 k-points, 2 steps) and 41 s (150 k-points, 9 steps) on 16 vCPUs (AMD EPYC).", "PBEsol+U single point with band energies, 3 runs (13 atoms, 288 k-points, spin-polarised): from 23 s (bands at 30 k-points) to 70 s (bands at 454 k-points) on 16 vCPUs (AMD EPYC), summing to 2.0 min.", "PBEsol+U DFPT permittivity and Born charges with their ground state (13 atoms, 175 k-points, further k-points of its own for the field's response, spin-polarised): 81 s on 16 vCPUs (AMD EPYC).", "phonopy, phonon spectrum and thermal properties from given force constants (13 atoms): 18 s on 4 vCPUs (Intel Xeon).", "phonopy, phonon density of states from given force constants (13 atoms): 9 s on 4 vCPUs (Intel Xeon).", "phonopy, phonon dispersion from given force constants (13 atoms): 2 s on 4 vCPUs (Intel Xeon).", "Together these used 71 vCPU-hours."]}}